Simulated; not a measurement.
{"formula": "KCoF3", "space_group": "Pm-3m", "property": "relaxed structure and ground state", "method": {"name": "vdW-DF3-opt2", "program": "VASP 6.6.1", "in_general": "The crystal is relaxed with density functional theory in VASP, a plane-wave PAW code, using vdW-DF3-opt2, a nonlocal van der Waals functional, with spin. DFT starts from a learned potential's guess (PET-MAD or PET-OMat) where that lies near the starting structure, and from the starting structure too where the guess goes far. A few collinear magnetic orders are tried wherever a moment survives, and the relaxation keeps the starting symmetry unless such an order lowers it. All this is at 0 K, for perfectly ordered crystals, without zero-point energy, spin–orbit coupling or a Hubbard U. VASP gives the energies, forces and stresses, and our own optimiser moves the atoms and the cell, with the stress corrected for the finite cutoff.", "caveats": ["This functional's exchange is a GGA's, which makes a magnetic insulator's gap far too narrow, or closes it. In our test rev-vdW-DF2 gave NiCl₂ 1.0 eV, where HSE06 gave 4.2."]}, "notes": ["This functional's exchange is a GGA's, which makes a magnetic insulator's gap far too narrow, or closes it. In our test rev-vdW-DF2 gave NiCl₂ 1.0 eV, where HSE06 gave 4.2."], "values": {"volume_Å3_per_atom": 13.32, "density_g_per_cm3": 3.87, "formation_energy_eV_per_atom": -2.324, "band_gap_eV": 0.48, "least_direct_gap_eV": 0.5, "magnetic_order": "antiferromagnetic", "net_spin_moment_μB_per_formula_unit": 0.0, "largest_atomic_spin_moment_μB": 2.46}, "structure": {"cell": {"a": 4.053}, "sites": [["K", "1a", 0, 0, 0], ["Co", "1b", 0.5, 0.5, 0.5], ["F", "3c", 0, 0.5, 0.5]], "relaxed_in": "vdW-DF3-opt2", "starting_structure": "a measured one from the Crystallography Open Database", "before_relaxation": {"space_group": "Pm-3m", "cell": {"a": 4.071}, "sites": [["K", "1a", 0, 0, 0], ["Co", "1b", 0.5, 0.5, 0.5], ["F", "3c", 0, 0.5, 0.5]]}}, "measured": ["Measured at an unlisted temperature: a = 4.071 Å (Knox, Acta Crystallographica 14, 583, 1961; COD 2310428). The relaxed volume is 1.3% smaller."], "notes_on_the_results": {"notes": ["Relaxed KCoF₃: space group Pm-3m, 5 atoms in the primitive cell, 13.32 Å³ per atom, 3.87 g/cm³", "Neighbours: K has 12 F at 2.87 Å [KF₁₂ cuboctahedron]. Co has 6 F at 2.03 Å [CoF₆ octahedron]. F has 2 Co at 2.03 Å (180° apart) and 4 K at 2.87 Å. The shortest K–Co distance is 3.51 Å.", "Formation energy: −2.324 eV per atom, from bcc K (space group Im-3m), ferromagnetic hcp Co (space group P6_3/mmc) and F₂ molecules.", "Magnetism: antiferromagnetic, with no net moment. Spins are opposed in all of the Co–Co pairs at 4.05 Å and in none at 5.73 Å. The spins form alternating (111) layers, 2.3 Å apart. The pairs that F bridges at over 140° are Co–F–Co at 4.05 Å (180°), all opposed. The moments within atomic spheres, whose radii are about 0.4 of each atom's shortest bond and so grow with it, are Co ±2.46 μB.", "This is the lowest state found from 19 collinear starts. On one structure close to the final one, rougher runs with fewer k-points give the states these energies in meV per Co, by the share of Co–Co pairs that are opposed: this order (all at 4.05 Å), −127; 2/3 at 4.05 Å, −33; 1/3 at 4.05 Å, −33; parallel, 0. With each relaxed and with the full k-points, this state lies 127 meV per Co below parallel spins. In the list, the states at −33 and 0 are metals.", "The starting symmetry leaves electrons in a partly filled degenerate level, so strains that split it were tried too, and led to this state. Parallel spins weren't found with it split alike, so the difference between the two isn't a coupling of spins alone, and isn't counted as one.", "Band gap (vdW-DF3-opt2): 0.48 eV, indirect. The least direct gap is 0.50 eV. That is in the zone of the magnetic cell, which is twice as large as the crystal's primitive cell and folds its bands."]}, "run_times": {"this_calculation": ["VASP, vdW-DF3-opt2 single point, 22 runs: from 17 s (5 atoms, 128 k-points, spin-polarised, light settings) to 2.3 min (10 atoms, 196 k-points, spin-polarised) on 16 vCPUs, summing to 18 min.", "VASP, vdW-DF3-opt2 single point, 2 runs (20 atoms, spin-polarised): 4.4 min (64 k-points, light settings) and 7.5 min (192 k-points) on 32 vCPUs.", "The learned potential PET-OMat, finite-difference Hessian to precondition DFT's relaxation, 5 runs: from 8 s to 13 s (both of those: 10 atoms) on 4 vCPUs (Intel Xeon), summing to 49 s.", "VASP, vdW-DF3-opt2 relaxation, 4 runs (spin-polarised): from 1.7 min (5 atoms, 250 k-points, 3 steps) to 29 min (10 atoms, 144 k-points, 6 steps) on 16 vCPUs (AMD EPYC), summing to 50 min.", "VASP, vdW-DF3-opt2 relaxation (20 atoms, 72 k-points, spin-polarised, 6 steps): 21 min on 32 vCPUs (Intel Xeon).", "VASP, vdW-DF3-opt2 single point with band energies (10 atoms, 196 k-points, bands at 124 k-points, spin-polarised): 6.8 min on 16 vCPUs (AMD EPYC).", "Together these used 38 vCPU-hours."]}}